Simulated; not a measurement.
{"material": "amorphous B₀.₉Pr₀.₁O₁.₅ on GaN", "family": "amorphous insulators on GaN and silicon carbide", "design": {"channel": "GaN", "host": "B", "guest": "Pr", "share": 0.1, "nitrogen": 0}, "what": "one cell of amorphous B₀.₉Pr₀.₁O₁.₅", "formula": "Pr5B45O75", "method": "Quenched from the melt with the learned potential PET-MAD, which also gave the vibrations, and relaxed with its cell in r²SCAN (our DFT code). The gap with vibrations is from one snapshot, so its difference from the gap at rest is noisy. A gap is at Γ. It passes over one filled level for every 20 anions, and up to as many empty ones that are spread over fewer than ten atoms. The optical permittivity is from r²SCAN in VASP.", "check_against_measurements": {"summary": "Barriers for holes were compared with 18 photoemission values from three groups, mostly of simple oxides on GaN. A change of insulator within one group's values was 0.63 eV off, against 1.03 eV for predicting no change, but among the metal oxides alone it was hardly better than predicting no change. Barriers for electrons failed the same check (1.6 eV off, no better than no change), and oxynitrides, the interface's own dipole and the other properties are unchecked.", "properties": {"barrier for holes": {"bar": "missed, with an error in a change of 0.63 eV, where 0.5 was allowed and predicting no change gives 1.03", "least_change_taken_as_resolved": "0.65 eV"}}, "failed": {"barrier for electrons": "an error in a change of 1.63 eV, against a bar of 0.50 and 1.60 for predicting no change"}}, "known_limit": "Against 12 measured cases on GaN and SiC, ten of this method's conduction edges were within about 0.8 eV, as often high as low. MgO's was about 3 eV too low, and that of an oxide of Al and Ti 1.5 eV too high. So a change in the barrier for electrons between insulators was no better than predicting none. Where our DFT code holds a lanthanide's 4f shell in the core, it uses pslibrary's PAW files with an added f projector. That projector was set by agreement with VASP, so a repeat in VASP isn't wholly independent.", "caveats": ["The learned potential treated Pr as La. DFT has Pr with its 4f shell in the core, so the edges leave out any 4f levels.", "By our own rule, a cell is partly crystallised if its cations' strongest Bragg peak is over half a perfect crystal's. Glassy ones have 0.15 to 0.4 of it, and some lie between.", "The hybrid's gaps of these glasses can miss those of real films by about 2 eV either way. Silica's is 9.9 eV against a measured 8.9 (Afanas'ev and Stesmans, 2000), and MgO's barriers on GaN are 2.3 eV for holes and 0.1 for electrons, against a measured 1.2 and 2.8 (Supardan and colleagues, 2019)."], "quench_ps": 14.7, "partly_crystallised": false, "density_g_cm3": 2.076, "optical_permittivity_zz": 2.116, "gap_ev": {"r2scan": 5.697, "hse06": 6.753, "dielectric_dependent_pbe0": 9.622, "dielectric_dependent_pbe0_with_vibrations": 9.293}, "cations": {"B": {"anions_around": 3.044, "median_bond_angstrom": 1.369}, "Pr": {"anions_around": 7.6, "median_bond_angstrom": 2.494}}, "largest_force_left_ev_angstrom": 0.143, "structure_from_learned_potential": {"lattice_angstrom": [[12.455, 0.0, 0.0], [0.0, 12.455, 0.0], [0.0, 0.0, 12.455]], "sites_fractional": [["O", 0.5793, 0.9916, 0.366], ["O", 0.4522, 0.6277, 0.0444], ["O", 0.9556, 0.2712, 0.2556], ["O", 0.0246, 0.8014, 0.1933], ["B", 0.5012, 0.9912, 0.4427], ["B", 0.4487, 0.174, 0.2056], ["B", 0.7627, 0.2367, 0.4303], ["B", 0.7259, 0.7374, 0.3068], ["O", 0.3452, 0.2312, 0.5023], ["O", 0.1674, 0.7986, 0.8284], ["B", 0.3971, 0.5468, 0.0892], ["B", 0.4034, 0.7301, 0.0319], ["Pr", 0.1494, 0.8562, 0.0064], ["O", 0.8176, 0.9058, 0.1276], ["O", 0.8827, 0.3116, 0.5959], ["O", 0.6333, 0.1982, 0.6759], ["O", 0.4703, 0.6061, 0.3118], ["B", 0.5632, 0.6281, 0.3707], ["B", 0.0423, 0.3074, 0.3107], ["B", 0.3937, 0.3551, 0.1336], ["O", 0.3666, 0.0558, 0.8696], ["B", 0.8127, 0.3162, 0.0709], ["B", 0.8909, 0.5721, 0.5783], ["B", 0.241, 0.3228, 0.2572], ["O", 0.9549, 0.9776, 0.0201], ["B", 0.389, 0.0109, 0.9644], ["B", 0.7295, 0.9085, 0.1914], ["B", 0.3676, 0.729, 0.64], ["O", 0.2863, 0.3483, 0.1597], ["O", 0.7075, 0.1761, 0.5026], ["O", 0.4133, 0.9488, 0.2009], ["O", 0.1193, 0.0207, 0.9437], ["O", 0.5915, 0.2032, 0.861], ["B", 0.3076, 0.3779, 0.8701], ["O", 0.2945, 0.5644, 0.1311], ["Pr", 0.2317, 0.6004, 0.8528], ["O", 0.2801, 0.936, 0.7493], ["O", 0.8768, 0.6002, 0.9284], ["B", 0.8518, 0.2374, 0.2537], ["Pr", 0.7542, 0.4669, 0.8898], ["O", 0.8205, 0.4912, 0.5548], ["O", 0.6686, 0.0026, 0.1963], ["O", 0.3758, 0.5664, 0.473], ["B", 0.1179, 0.7751, 0.2442], ["B", 0.8458, 0.9793, 0.046], ["B", 0.8929, 0.3035, 0.7062], ["B", 0.9714, 0.6299, 0.9624], ["O", 0.7198, 0.3291, 0.0155], ["B", 0.2811, 0.303, 0.4546], ["O", 0.9657, 0.1257, 0.8951], ["O", 0.4383, 0.4442, 0.0914], ["O", 0.0429, 0.4998, 0.213], ["O", 0.3008, 0.3289, 0.3474], ["O", 0.2935, 0.9189, 0.4238], ["O", 0.5573, 0.6249, 0.4815], ["O", 0.8008, 0.1898, 0.3388], ["O", 0.5322, 0.2466, 0.5209], ["O", 0.9053, 0.3634, 0.0423], ["B", 0.5784, 0.2449, 0.7633], ["O", 0.7761, 0.3456, 0.4454], ["B", 0.2538, 0.6234, 0.2128], ["B", 0.0149, 0.0446, 0.9518], ["B", 0.9694, 0.5698, 0.2461], ["O", 0.2786, 0.6036, 0.3174], ["O", 0.6929, 0.8232, 0.2481], ["O", 0.4493, 0.0787, 0.4806], ["O", 0.9214, 0.6396, 0.1708], ["B", 0.2858, 0.0357, 0.7954], ["O", 0.5765, 0.4859, 0.842], ["O", 0.8856, 0.6615, 0.5138], ["O", 0.3063, 0.7357, 0.9844], ["O", 0.7978, 0.2438, 0.1587], ["O", 0.153, 0.8257, 0.3341], ["O", 0.9607, 0.5721, 0.6636], ["B", 0.3338, 0.0186, 0.2278], ["O", 0.0381, 0.347, 0.4105], ["O", 0.5448, 0.1319, 0.2352], ["O", 0.1351, 0.2972, 0.2489], ["B", 0.8279, 0.384, 0.5353], ["B", 0.3643, 0.8652, 0.4888], ["O", 0.4703, 0.8931, 0.4839], ["O", 0.9401, 0.5804, 0.3523], ["B", 0.6257, 0.2085, 0.5691], ["O", 0.1805, 0.7025, 0.188], ["O", 0.3021, 0.274, 0.8344], ["O", 0.9718, 0.232, 0.7373], ["O", 0.5155, 0.3336, 0.7431], ["Pr", 0.6383, 0.1517, 0.024], ["B", 0.5942, 0.0373, 0.269], ["B", 0.226, 0.9072, 0.3399], ["O", 0.2334, 0.9808, 0.2571], ["B", 0.8808, 0.6572, 0.4048], ["B", 0.9707, 0.7252, 0.1275], ["B", 0.4602, 0.6094, 0.5298], ["B", 0.0618, 0.5293, 0.6429], ["O", 0.46, 0.2681, 0.1485], ["O", 0.6545, 0.654, 0.3203], ["O", 0.2226, 0.1177, 0.7627], ["B", 0.1027, 0.3915, 0.4891], ["B", 0.2129, 0.2125, 0.82], ["O", 0.0679, 0.5756, 0.9587], ["O", 0.3505, 0.1282, 0.2245], ["B", 0.3754, 0.5885, 0.3657], ["O", 0.4842, 0.0086, 0.0218], ["O", 0.4395, 0.647, 0.6312], ["O", 0.1148, 0.2421, 0.8601], ["O", 0.1459, 0.5426, 0.7061], ["O", 0.0616, 0.4728, 0.5454], ["B", 0.4448, 0.187, 0.4988], ["B", 0.252, 0.8325, 0.7718], ["O", 0.8249, 0.7351, 0.3507], ["O", 0.8338, 0.3601, 0.7742], ["O", 0.2329, 0.4236, 0.9343], ["B", 0.0156, 0.1979, 0.8299], ["O", 0.321, 0.9493, 0.0276], ["O", 0.7752, 0.0422, 0.9985], ["B", 0.4988, 0.4224, 0.8078], ["B", 0.4244, 0.9197, 0.0897], ["Pr", 0.0824, 0.4086, 0.0566], ["O", 0.3298, 0.7846, 0.5525], ["O", 0.4601, 0.8148, 0.0727], ["O", 0.3894, 0.4458, 0.8362], ["O", 0.2013, 0.3487, 0.5115], ["O", 0.983, 0.7346, 0.0191], ["O", 0.3242, 0.7501, 0.7381]]}, "structure_after_r2scan": {"lattice_angstrom": [[11.643, -0.29, 0.245], [-0.29, 12.424, -0.178], [0.245, -0.178, 13.233]], "sites_fractional": [["O", 0.5766, 0.9823, 0.3288], ["O", 0.4382, 0.6227, 0.0522], ["O", 0.9231, 0.3014, 0.3336], ["O", 0.0088, 0.8043, 0.1611], ["B", 0.4871, 0.9895, 0.3986], ["B", 0.4436, 0.1695, 0.1923], ["B", 0.739, 0.2005, 0.4586], ["B", 0.7547, 0.7665, 0.3031], ["O", 0.3803, 0.2598, 0.4429], ["O", 0.1776, 0.7828, 0.8175], ["B", 0.3826, 0.5394, 0.0971], ["B", 0.39, 0.7237, 0.0434], ["Pr", 0.1294, 0.8149, 0.9846], ["O", 0.8222, 0.896, 0.0876], ["O", 0.9116, 0.31, 0.6025], ["O", 0.6318, 0.1781, 0.6895], ["O", 0.4677, 0.6349, 0.2963], ["B", 0.5702, 0.6698, 0.3391], ["B", 0.0314, 0.3432, 0.3205], ["B", 0.3843, 0.3431, 0.1225], ["O", 0.3391, 0.0524, 0.9285], ["B", 0.8365, 0.2524, 0.1035], ["B", 0.8986, 0.5584, 0.5682], ["B", 0.2188, 0.3231, 0.2348], ["O", 0.9607, 0.9515, 0.9663], ["B", 0.3505, 0.9957, 0.0098], ["B", 0.7545, 0.9162, 0.1713], ["B", 0.3907, 0.7768, 0.6404], ["O", 0.2657, 0.3275, 0.1373], ["O", 0.67, 0.1314, 0.515], ["O", 0.3659, 0.9404, 0.2284], ["O", 0.1418, 0.9917, 0.9035], ["O", 0.6318, 0.2228, 0.8656], ["B", 0.3294, 0.394, 0.8885], ["O", 0.2758, 0.5526, 0.148], ["Pr", 0.263, 0.605, 0.8345], ["O", 0.2945, 0.9456, 0.7831], ["O", 0.9198, 0.5138, 0.9751], ["B", 0.8481, 0.2236, 0.2951], ["Pr", 0.7724, 0.3809, 0.9253], ["O", 0.8276, 0.4711, 0.5453], ["O", 0.6769, 0.998, 0.169], ["O", 0.3716, 0.6566, 0.457], ["B", 0.1007, 0.7866, 0.2198], ["B", 0.8445, 0.9567, 0.0008], ["B", 0.9213, 0.2956, 0.705], ["B", 0.981, 0.6069, 0.9762], ["O", 0.7318, 0.2508, 0.059], ["B", 0.2976, 0.3232, 0.4154], ["O", 0.9895, 0.1071, 0.8624], ["O", 0.4304, 0.4397, 0.0939], ["O", 0.0125, 0.5172, 0.1929], ["O", 0.2897, 0.3389, 0.3124], ["O", 0.2344, 0.8818, 0.4429], ["O", 0.5758, 0.678, 0.4431], ["O", 0.7765, 0.1675, 0.3631], ["O", 0.4875, 0.1887, 0.5692], ["O", 0.9278, 0.3011, 0.0548], ["B", 0.601, 0.2454, 0.7708], ["O", 0.756, 0.3045, 0.4923], ["B", 0.2392, 0.6339, 0.2122], ["B", 0.0307, 0.0219, 0.9077], ["B", 0.935, 0.5777, 0.2404], ["O", 0.2638, 0.6378, 0.3117], ["O", 0.7699, 0.8622, 0.256], ["O", 0.4385, 0.0851, 0.4203], ["O", 0.8778, 0.6546, 0.1855], ["B", 0.2538, 0.0306, 0.8484], ["O", 0.6144, 0.4632, 0.8773], ["O", 0.8907, 0.6471, 0.5103], ["O", 0.3156, 0.7362, 0.9704], ["O", 0.8397, 0.1998, 0.1954], ["O", 0.1199, 0.8439, 0.3043], ["O", 0.9694, 0.5622, 0.6488], ["B", 0.3066, 0.0293, 0.2565], ["O", 0.0729, 0.4138, 0.39], ["O", 0.5453, 0.1241, 0.2097], ["O", 0.1016, 0.3097, 0.2383], ["B", 0.8332, 0.3623, 0.5502], ["B", 0.3357, 0.8767, 0.4891], ["O", 0.4414, 0.8976, 0.4409], ["O", 0.9095, 0.5754, 0.3428], ["B", 0.5973, 0.1675, 0.5935], ["O", 0.172, 0.7109, 0.175], ["O", 0.3285, 0.2834, 0.8782], ["O", 0.0094, 0.2308, 0.7294], ["O", 0.5424, 0.3357, 0.7528], ["Pr", 0.618, 0.1098, 0.0002], ["B", 0.5984, 0.0341, 0.2415], ["B", 0.1919, 0.9133, 0.3558], ["O", 0.2139, 0.0165, 0.3212], ["B", 0.8719, 0.6538, 0.41], ["B", 0.9345, 0.7221, 0.1211], ["B", 0.476, 0.6815, 0.5003], ["B", 0.0849, 0.5442, 0.6327], ["O", 0.4566, 0.2606, 0.1346], ["O", 0.6599, 0.7007, 0.2782], ["O", 0.2383, 0.1283, 0.7988], ["B", 0.1399, 0.4376, 0.4702], ["B", 0.2324, 0.2233, 0.8513], ["O", 0.0962, 0.6147, 0.9543], ["O", 0.3371, 0.1305, 0.2218], ["B", 0.3682, 0.6406, 0.3545], ["O", 0.4528, 0.9882, 0.0591], ["O", 0.4746, 0.7139, 0.5994], ["O", 0.1231, 0.2597, 0.8744], ["O", 0.1607, 0.548, 0.7049], ["O", 0.1143, 0.5212, 0.5309], ["B", 0.4361, 0.1772, 0.479], ["B", 0.2709, 0.8392, 0.7804], ["O", 0.8249, 0.7452, 0.3783], ["O", 0.8528, 0.3383, 0.7767], ["O", 0.2474, 0.4484, 0.9393], ["B", 0.0402, 0.1979, 0.8199], ["O", 0.2738, 0.9301, 0.0671], ["O", 0.7673, 0.0116, 0.9575], ["B", 0.5308, 0.419, 0.824], ["B", 0.3824, 0.9053, 0.1256], ["Pr", 0.0812, 0.4221, 0.0521], ["O", 0.33, 0.8441, 0.5859], ["O", 0.4199, 0.8002, 0.1151], ["O", 0.416, 0.4563, 0.8397], ["O", 0.2334, 0.3762, 0.486], ["O", 0.9389, 0.7077, 0.0176], ["O", 0.3596, 0.7703, 0.7404]]}, "run_times": ["r²SCAN and HSE06 on the channel's crystal in our DFT code (4 atoms): 11 s on 16 vCPUs (Intel Xeon).", "melt, quench and vibrations of the glass with PET-MAD, 6 runs (125 atoms): 2,729 to 3,702 s each on 4 vCPUs (AMD EPYC).", "r²SCAN relaxation of the glass in our DFT code, 6 runs (125 atoms): 337 to 1,354 s each on 16 vCPUs (Intel Xeon).", "levels of the glass in our DFT code, once with HSE06 and twice with dielectric-dependent PBE0, 6 runs (125 atoms): 328 to 942 s each on 16 vCPUs (Intel Xeon).", "melt and quench of the insulator on the channel with PET-MAD, 10 runs (307 atoms): 874 to 2,074 s each on 16 vCPUs (AMD EPYC, Intel Xeon).", "r²SCAN relaxation of the stack in our DFT code, 10 runs (397 atoms): 694 to 1,571 s each on 16 vCPUs (Intel Xeon)."]}